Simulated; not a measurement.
{"what": "The least recoil energy that knocks ZrBr₃ off a surface, as in sputtering and in the ion step of plasma atomic layer etching", "surface": "bare monoclinic ZrO₂(-111), then modified (O replaced by 2 Br: 9 in the cell, or 6.8 per nm²)", "kick": "It's given to the group ZrBr₃, led by its Zr, along the outward normal. All its atoms get the same velocity, whereas a real collision usually hits one. Of a recoil of the Zr alone, only 28% would be the motion of the group as a whole, so its threshold could be quite different.", "series": "Other records change the material, its ending, the modifier, its coverage, the kicked atoms or the angle.", "method": "Born–Oppenheimer molecular dynamics in plane-wave PAW DFT, with r²SCAN in VASP, a cutoff of 400 eV and no dipole correction. It has Γ alone, Gaussian smearing of 0.08 eV, whose free energy it follows, and the PAW files Br, O and Zr_sv.", "search": "The kicked atoms are given one common velocity, and the rest start still, at 0 K. Velocity Verlet moves them on VASP's forces, with no thermostat and a time step that keeps each move under about 0.1 Å. As bonds stretch, the electrons are solved again from spin-polarised starts, and a lower state is taken. A trial near the threshold then goes back to about where that state became the lower. The energy that it still gains is added to the outward motion of the kicked atoms and their ligands. A trial ends once the leading atom has turned back, or has come clear, with whatever it carries, by 2.5 Å more than the covalent radii's sum and at least 4 Å, or by 0.8 Å less once it's over the whole slab and pulled by under 0.2 eV/Å. One that does neither in 1.6 ps or 700 steps, or that nears the slab's next image, counts as not leaving. One that is clear counts as leaving if it has energy to spare. That is its kinetic energy along the normal, less the binding that remains and the numerical drift of the total energy, of which a hot molecule, or one with atoms that weren't kicked, is charged only its rise's share. The binding comes from the slab and the fragment calculated apart, each neutral and as it stands. Kicks are tried until one that takes it off and one that doesn't lie within 6%. That assumes that a stronger kick never does less, which can fail where the atom runs into others or can take them with it. Where that seemed likely, a weaker kick was tried too.", "limits": "This is one site and one direction, and counts only the first flight. What leaves is taken to be neutral, and the electrons stay in their lowest state that was found. Their total spin is free to change, which a real flight may be too quick for, and would then cost more. There are no vibrations, which would spread the threshold, and no spin–orbit coupling, which would lower it for a heavy open-shell atom. It isn't the ion energy at which sputtering begins, since an ion passes on only part of its energy, and that has to be turned outwards.", "check_against_measurements": "Three thresholds in r²SCAN were checked against electron-beam damage. A threshold's largest part is the energy to free an atom, which was checked by 24 elements' cohesive energies, without zero-point or spin–orbit terms. In r²SCAN those are a mean of 0.36 eV (6%) off, and the differences between elements 0.51 eV (25%), of which 94% have the right sign. The three thresholds meet the marks that were set beforehand, and those differences miss theirs, of 20%. Neither check has a surface of this sort, so it's unchecked.", "slab": "Zr₃₆Br₁₈O₆₃, over 133 Å². The slab was cut from the bulk crystal, with 3 trilayers, of which the lowest is held. Its back is bare and relaxed. The modified layer is the lowest, in r²SCAN+rVV10 in our DFT code, of those that learned potentials proposed after 27,458 trial structures. A plasma leaves a layer that is less ordered, and often thicker. Its lattice is r²SCAN+rVV10's, from our DFT code. Its free atoms were relaxed in r²SCAN in VASP, to a largest force of 0.03 eV/Å.", "threshold_in_r²SCAN": {"eV": 2.26, "between_eV": [2.226, 2.348], "found": "where the spare energy vanishes, by interpolation", "the_Zr_leaves_just_above_it_as": "ZrBr₄"}, "the_kicked_atoms": {"about": "In r²SCAN, before the kick. Bonds are judged by distance, up to 1.25 times the covalent radii's sum, but none is counted between a compound's cations, and only one for an H on a non-metal. Bader's charges scatter by about 0.1 e between like atoms.", "kicked_mass_Da": 330.9, "depth_of_the_Zr_under_the_highest_atom_Å": 2.12, "bonds_to_the_rest_Å": {"Zr–Br": [2.83, 3.0, 3.02]}, "bonds_within_the_group_Å": {"Zr–Br": [2.46, 2.49, 2.49]}, "Bader_charges_e": {"the_kicked_Zr": 2.17, "the_whole_group": 0.69, "mean_of_the_atoms_that_hold_it": {"Br": -0.65}}, "the_slab's_gap_on_these_k_points_eV": 2.97}, "frozen_removal_energy": {"about": "The energy to take the kicked atoms far away with every atom frozen, theirs and the slab's, as single points on the r²SCAN structure. The slab and the free atoms are each neutral, and each the lowest that a few starting spins led to. The other methods start from r²SCAN's electronic states, and only rVV10 has long-range dispersion. Nothing relaxes, so it's more than a desorption energy.", "eV": {"r²SCAN": 4.45, "r²SCAN+rVV10": 4.94, "PBEsol": 4.45, "RPBE": 3.27, "HSE06": 4.36}, "the_methods": "agree that it costs energy", "spread_eV": 1.66, "spread_%_of_r²SCAN's": 37.4, "moments_in_r²SCAN_μB": {"free ZrBr₃": 1, "the slab that is left": 1.0}}, "trials_in_r²SCAN": [{"kick_eV": 2.226, "outcome": "ZrBr₄ comes clear, but would fall back", "after_fs": 1085, "steps_calculated": 363, "highest_rise_of_the_group's_centre_Å": 3.68, "kinetic_energy_along_the_normal_eV": 0.05, "binding_that_remains_eV": 0.08, "spare_eV": -0.05, "drift_of_the_total_energy_%_of_the_kick": 7.1}, {"kick_eV": 2.348, "outcome": "ZrBr₄ leaves", "after_fs": 833, "steps_calculated": 279, "highest_rise_of_the_group's_centre_Å": 4.34, "kinetic_energy_along_the_normal_eV": 0.19, "binding_that_remains_eV": 0.06, "spare_eV": 0.11, "drift_of_the_total_energy_%_of_the_kick": 5.1}, {"kick_eV": 3.914, "outcome": "ZrBr₄ leaves", "after_fs": 335, "steps_calculated": 113, "highest_rise_of_the_group's_centre_Å": 3.83, "kinetic_energy_along_the_normal_eV": 1.71, "binding_that_remains_eV": 0.09, "spare_eV": 1.6, "drift_of_the_total_energy_%_of_the_kick": 1.3}, {"kick_eV": 6.523, "outcome": "ZrBr₄ leaves", "after_fs": 266, "steps_calculated": 90, "highest_rise_of_the_group's_centre_Å": 4.27, "kinetic_energy_along_the_normal_eV": 3.65, "binding_that_remains_eV": 0.07, "spare_eV": 3.55, "drift_of_the_total_energy_%_of_the_kick": 1.0}], "the_slowest_flight_that_left": {"about": "In r²SCAN, after the kick of 2.348 eV. The rise, the kinetic energy and the pull are along the normal, for the centre of mass of the kicked atoms with any ligands that hung on them, less any that have broken away. Their moment is that within the PAW spheres, which hold only part of it.", "columns": ["fs", "rise_Å", "kinetic_energy_eV", "the_cell's_potential_energy_eV", "pull_back_eV_per_Å", "moment_μB"], "rows": [[44.04, 0.5, 2.05, 0.27, 0.9, 0.0], [95.04, 1.03, 1.57, 0.57, 0.91, 0.0], [149.04, 1.5, 1.14, 0.71, 0.87, 0.0], [218.04, 2.01, 0.76, 1.02, 0.67, 0.0], [305.03, 2.51, 0.4, 1.32, 0.65, 0.0], [416.03, 3.01, 0.34, 1.15, 0.25, 0.0], [545.03, 3.5, 0.26, 1.24, -0.06, 0.0], [701.02, 4.0, 0.15, 0.92, 0.07, 0.0]], "hardest_pull_eV_per_Å": 0.96, "at_a_rise_of_Å": 0.7, "as_ZrBr₄_comes_clear": {"angle_from_the_normal_deg": 53, "kinetic_energy_of_its_sideways_motion_eV": 0.32, "kinetic_energy_of_its_rotation_and_vibration_eV": 0.19, "kinetic_energy_of_the_slab_eV": 0.99, "largest_move_of_an_atom_of_the_slab_Å": 1.38}}, "tests_of_the_method": {"The frozen removal energy in r²SCAN on a shifted 2×2 mesh": {"eV": 4.45, "difference_eV": 0.0, "difference_%": 0.1}, "The frozen removal energy in r²SCAN with harder or semicore PAW files at 600 eV": {"eV": 4.46, "difference_eV": 0.01, "difference_%": 0.3}}, "structure": {"about": "In Å, with atoms counted from 0.", "cell": [[11.97, 0.0, 0.0], [-4.981, 11.115, 0.0], [0.0, 0.0, 28.2]], "symbols": ["O", "O", "O", "O", "O", "O", "O", "O", "O", "Zr", "Zr", "Zr", "O", "O", "O", "Zr", "Zr", "Zr", "Zr", "Zr", "Zr", "O", "O", "O", "Zr", "Zr", "Zr", "O", "O", "O", "O", "O", "O", "O", "O", "O", "O", "O", "O", "O", "O", "O", "O", "O", "O", "Zr", "Zr", "Zr", "O", "O", "O", "Zr", "Zr", "Zr", "Zr", "Zr", "Zr", "O", "O", "O", "Zr", "Zr", "Zr", "O", "O", "O", "O", "O", "O", "O", "O", "O", "O", "O", "O", "O", "O", "O", "O", "Zr", "Zr", "Zr", "O", "O", "Zr", "Zr", "Zr", "Zr", "Zr", "Zr", "O", "O", "Zr", "Zr", "Zr", "O", "O", "O", "O", "Br", "Br", "Br", "Br", "Br", "Br", "Br", "Br", "Br", "Br", "Br", "Br", "Br", "Br", "Br", "Br", "Br", "Br"], "positions": [[-3.298, 10.642, 2.0], [2.352, 6.937, 2.0], [8.003, 3.232, 2.0], [5.032, 4.147, 2.446], [10.682, 0.442, 2.446], [-0.619, 7.852, 2.446], [4.436, 0.532, 2.537], [5.106, 7.942, 2.537], [-1.214, 4.237, 2.537], [-1.773, 9.757, 2.899], [3.877, 6.052, 2.899], [9.528, 2.347, 2.899], [2.582, 4.364, 2.926], [8.232, 0.659, 2.926], [-3.069, 8.069, 2.926], [3.832, 2.599, 3.155], [4.501, 10.009, 3.155], [-1.819, 6.304, 3.155], [0.657, 3.833, 3.431], [6.307, 0.128, 3.431], [6.976, 7.538, 3.431], [1.8, 2.027, 3.142], [2.47, 9.437, 3.142], [8.12, 5.732, 3.142], [0.589, 0.353, 3.428], [1.258, 7.762, 3.428], [6.909, 4.058, 3.428], [5.876, 2.143, 3.948], [6.546, 9.553, 3.948], [0.226, 5.848, 3.948], [0.108, 9.667, 4.149], [5.758, 5.962, 4.149], [-0.562, 2.257, 4.149], [-2.708, 10.508, 4.498], [2.943, 6.803, 4.498], [8.593, 3.098, 4.498], [3.784, 2.966, 5.184], [4.407, 10.299, 5.179], [-1.904, 6.674, 5.142], [1.032, 3.931, 5.517], [6.684, 0.133, 5.5], [7.33, 7.604, 5.534], [0.257, 0.311, 5.724], [0.914, 7.74, 5.695], [6.538, 4.018, 5.732], [5.611, 1.998, 6.015], [6.197, 9.509, 6.088], [-0.174, 5.789, 6.053], [4.226, 0.466, 6.129], [4.946, 7.86, 6.428], [-1.375, 4.149, 6.25], [0.376, 9.692, 6.229], [6.04, 5.98, 6.323], [-0.314, 2.297, 6.295], [-2.7, 10.991, 6.51], [2.96, 7.283, 6.503], [8.579, 3.525, 6.517], [-1.547, 9.147, 6.629], [4.067, 5.419, 6.568], [9.766, 1.716, 6.551], [2.739, 3.89, 6.754], [8.464, 0.171, 6.911], [-2.874, 7.565, 6.805], [1.732, 1.912, 7.048], [2.375, 9.251, 7.181], [8.063, 5.587, 7.104], [1.616, 5.753, 7.245], [7.363, 1.946, 7.08], [-3.983, 9.387, 7.31], [5.356, 10.485, 7.684], [-1.139, 6.655, 7.665], [6.036, 6.189, 8.529], [-0.372, 2.537, 8.561], [-2.576, 11.145, 8.67], [3.292, 7.207, 8.704], [9.059, 3.744, 8.589], [2.147, 3.799, 8.791], [8.285, -0.068, 8.955], [-3.215, 7.476, 8.915], [1.42, 1.777, 9.146], [2.29, 9.115, 9.313], [7.871, 5.373, 9.271], [0.231, 0.205, 9.825], [0.831, 7.593, 9.475], [1.768, 5.697, 9.385], [9.998, 1.458, 12.912], [-3.585, 9.554, 9.557], [2.681, 2.725, 14.298], [5.204, 10.723, 9.753], [-1.2, 7.006, 9.72], [6.412, 8.909, 9.651], [-0.085, 5.096, 9.788], [-1.061, 9.474, 12.367], [5.114, 7.364, 9.873], [-1.552, 3.556, 10.024], [-1.709, 8.913, 10.465], [10.065, 1.562, 10.89], [-2.433, 5.488, 10.369], [4.03, 9.051, 10.294], [-5.139, 6.581, 11.7], [0.282, 10.739, 8.804], [3.365, 5.899, 11.513], [-3.651, 9.869, 12.399], [-1.886, 12.651, 16.416], [1.548, 9.871, 11.896], [-0.387, 6.948, 12.439], [-1.069, 9.334, 14.887], [7.072, 3.331, 10.764], [1.355, 4.736, 14.933], [4.82, 3.994, 14.244], [-0.885, 12.197, 12.479], [4.756, 2.899, 8.364], [10.137, 4.035, 12.869], [7.868, 1.503, 14.194], [0.02, 1.33, 14.646], [1.266, 2.823, 11.661], [10.039, -1.105, 12.808]], "held_atoms": [0, 1, 2, 3, 4, 5, 6, 7, 8, 9, 10, 11, 12, 13, 14, 15, 16, 17, 18, 19, 20, 21, 22, 23, 24, 25, 26, 27, 28, 29, 30, 31, 32, 33, 34, 35], "kicked_atoms": [87, 103, 108, 109], "direction_of_the_kick": [0, 0, 1], "moves_of_over_0.2_Å_by_the_end_of_the_trial_at_2.348_eV": {"Zr 81": [0.18, 0.08, -0.03], "O 82": [0.03, -0.01, -0.21], "Zr 85": [-1.28, 0.2, -0.46], "Zr 87": [-1.68, -1.79, 4.43], "Zr 92": [-0.02, -0.2, 0.1], "Zr 94": [0.14, -0.12, -0.11], "O 95": [0.04, -0.17, 0.11], "O 96": [-0.16, -0.01, -0.31], "O 97": [0.16, -0.16, 0.05], "O 98": [0.17, -0.01, 0.14], "Br 99": [0.27, -0.14, 0.08], "Br 101": [0.31, -0.27, 0.0], "Br 102": [-0.05, 0.22, -0.17], "Br 103": [-2.73, -2.79, 3.25], "Br 104": [0.18, -0.38, 0.05], "Br 105": [0.24, -0.3, -0.04], "Br 106": [-0.77, -0.67, -0.09], "Br 107": [0.11, -0.23, 0.22], "Br 108": [-0.86, -2.26, 5.67], "Br 109": [-1.45, -2.8, 3.99], "Br 110": [0.14, -0.47, 0.28], "Br 112": [0.19, -0.74, 0.49], "Br 113": [-0.86, 0.1, 0.11], "Br 114": [-0.55, 0.31, 2.31], "Br 115": [0.12, 0.02, -0.18], "Br 116": [0.11, 1.0, 0.52]}}, "run_times": ["r²SCAN relaxation in VASP (117 atoms): 2,538 s on 32 vCPUs (AMD EPYC).", "single point in VASP (r²SCAN), 10 runs (112 to 117 atoms): 170 to 1,674 s each on 32 vCPUs (AMD EPYC, Intel Xeon).", "single points of a free atom or molecule in VASP, in several spin states (r²SCAN), 6 runs (4 to 5 atoms): 160 to 469 s each on 16 vCPUs (AMD EPYC).", "a leg of a r²SCAN trajectory in VASP, 13 runs (117 atoms): 1,714 to 5,139 s each on 32 vCPUs (AMD EPYC, Intel Xeon).", "single points in VASP (r²SCAN, r²SCAN+rVV10, PBEsol, RPBE), 2 runs (113 to 117 atoms): 284 to 708 s each on 32 vCPUs (AMD EPYC, Intel Xeon).", "single points of a free atom or molecule in VASP, in several spin states (r²SCAN, r²SCAN+rVV10, PBEsol, RPBE) (4 atoms): 557 s on 16 vCPUs (AMD EPYC).", "r²SCAN single point in VASP, with Bader's charges by critic2 (117 atoms): 223 s on 32 vCPUs (Intel Xeon).", "single points in VASP (r²SCAN, HSE06), 2 runs (113 to 117 atoms): 1,786 to 3,130 s each on 32 vCPUs (AMD EPYC).", "single points of a free atom or molecule in VASP, in several spin states (r²SCAN, HSE06) (4 atoms): 509 s on 16 vCPUs (AMD EPYC)."]}